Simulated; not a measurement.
{"material": "Ir(111) on Sb₂O₃(100) (valentinite structure)", "family": "metal films on oxides and halides", "design": {"metal": "Ir(111)", "substrate": "Sb2O3(100)"}, "interface": "Ir(111) on Sb₂O₃(100) (valentinite structure)", "metal_structure": "fcc", "model": "A clean film on a clean face, at 0 K. It is strained to a common cell with at least six of its atoms to a layer, and never to a smaller one or a multiple of that, even where the two lattices match, so it usually meets the face at many different sites. The work of adhesion is the work to part them, or twice the metal's surface energy if that is less. The contact angle follows from it by the Young–Dupré equation.", "method": "r²SCAN+rVV10 with PAW at 450 eV, in the DFT code. The learned potential PET-MAD searched for the face's reconstruction and the film's placing, and DFT relaxed the lowest that it found, with the ceramic's lower half held and the film's outer layers rigid. There is no dipole correction. Each material's crystal and surface energy, and an insulator's band edges, were calculated once beforehand, and aren't among this design's timed runs.", "check_against_measurements": {"summary": "The work of adhesion was compared with published wetting, mostly read at second hand (Harding 1970, Ogino 1973, Li 1992, Gladkikh 2015, and others). Nearly all is of liquid drops, whose works were divided by 0.78, the median ratio of the liquids' measured tensions to the calculated surface energies. On 46 pairs, changes were 0.73 J/m² off, against 0.84 for predicting none, but changes of substrate alone were no better than predicting none, and Fe, Co and Ni on silica came out about 1 J/m² too low. So the least change is supported only for a change of metal. A single contact angle, fitted to all pairs, does better, at 0.60. Pairs that reacted in the laboratory were left out, though some are allowed here, such as Ti on MgO. The angle was not scored, and the height and the barrier are unchecked. Three pairs that were found later, on Y₂O₃ and BaTiO₃, were missed by 0.4 to 0.6 J/m², and leave those figures nearly as they are. Only 16 of the listed crystals were compared, so the rest are unchecked, as are films of Sb, Bi and compounds.", "properties": {"work of adhesion": {"bar": "missed, with an error in a change of 0.73 J/m² where at most 0.45 was allowed, and 73% of signs right where 80% were needed", "least_change_taken_as_resolved": "0.8 J/m²"}}, "failed": {"a work of adhesion's change between two substrates": "an error in a change of 0.68 J/m², against a bar of 0.45 and 0.60 for predicting no change"}}, "work_of_adhesion_J_per_m2": 0.86, "work_to_part_J_per_m2": 0.86, "work_to_part_before_sides_relax_J_per_m2": 0.93, "work_to_part_by_PET_MAD_J_per_m2": 0.48, "given_back_as_sides_relax_J_per_m2": {"film": 0.03, "ceramic": 0.04}, "contact_angle_degrees": 135, "metal_surface_energy_J_per_m2": 2.91, "ceramic_surface_energy_mean_of_both_faces_J_per_m2": 0.27, "first_layer_above_highest_ceramic_atom_angstrom": 2.4, "first_layer_to_nearest_ceramic_atom": {"Ir–Sb": {"least_angstrom": 2.49, "mean_angstrom": 3.64, "film_atoms": 20, "film_atoms_near_the_least": 4, "near_means_within_angstrom": 0.35}, "Ir–O": {"least_angstrom": 3.15, "mean_angstrom": 3.83, "film_atoms": 20, "film_atoms_near_the_least": 6, "near_means_within_angstrom": 0.35}}, "in_the_top_angstrom_of_a_cell_of_the_bare_face": "2 Sb and 4 O", "area_angstrom2": 133.3, "film_principal_strains": [0.0534, -0.0061], "angle_as_laid_between_film_shortest_in_plane_bond_and_face_shortest_repeat_degrees": 0.0, "k_mesh": [5, 1, 1], "electron_barrier_with_HSE06_edges_eV": 1.44, "ceramic_HSE06_gap_on_its_mesh_eV": 2.91, "barrier_range_over_the_middle_atoms_eV": 0.54, "barrier_definition": "The bulk's HSE06 conduction edge, lined up on the electrostatic potential at the slab's middle atoms, less the slab's r²SCAN+rVV10 Fermi level. The range is the span of those atoms' line-ups. That span is between single sites of a thin, relaxed slab, and isn't the mean's error. In 173 test designs the innermost atoms alone moved the mean by at most about 0.25 eV.", "bulk_HSE06_and_r2SCAN_edges_seconds_on_16_CPUs": 100, "crystals": ["Sb₂O₃ is indexed in Pccn, with a = 4.893 Å, b = 12.367 Å, c = 5.390 Å, as DFT relaxed it. It started from the Crystallography Open Database's entry 9007587, which PET-MAD relaxed first."], "structure_relaxed_by_PET_MAD": {"cell_angstrom": [[0.0, 5.39, 0.0], [-24.733, 0.0, 0.0], [0.0, 0.0, 29.258]], "elements": ["Sb", "Sb", "Sb", "Sb", "O", "O", "O", "O", "O", "O", "O", "O", "O", "O", "O", "O", "Sb", "Sb", "Sb", "Sb", "Sb", "Sb", "Sb", "Sb", "O", "O", "O", "O", "O", "O", "O", "O", "O", "O", "O", "O", "Sb", "Sb", "Sb", "Sb", "Sb", "Sb", "Sb", "Sb", "O", "O", "O", "O", "O", "O", "O", "O", "O", "O", "O", "O", "Sb", "Sb", "Sb", "Sb", "Sb", "Sb", "Sb", "Sb", "O", "O", "O", "O", "O", "O", "O", "O", "O", "O", "O", "O", "Sb", "Sb", "Sb", "Sb", "Ir", "Ir", "Ir", "Ir", "Ir", "Ir", "Ir", "Ir", "Ir", "Ir", "Ir", "Ir", "Ir", "Ir", "Ir", "Ir", "Ir", "Ir", "Ir", "Ir", "Ir", "Ir", "Ir", "Ir", "Ir", "Ir", "Ir", "Ir", "Ir", "Ir", "Ir", "Ir", "Ir", "Ir", "Ir", "Ir", "Ir", "Ir", "Ir", "Ir", "Ir", "Ir", "Ir", "Ir", "Ir", "Ir", "Ir", "Ir", "Ir", "Ir", "Ir", "Ir", "Ir", "Ir", "Ir", "Ir", "Ir", "Ir", "Ir", "Ir", "Ir", "Ir", "Ir", "Ir", "Ir", "Ir", "Ir", "Ir", "Ir", "Ir", "Ir", "Ir", "Ir", "Ir", "Ir", "Ir", "Ir", "Ir", "Ir", "Ir"], "positions_angstrom": [[-10.75, 0.976, 5.501], [-23.117, 0.976, 5.501], [-7.805, 3.672, 5.5], [-20.172, 3.672, 5.5], [-11.694, 4.693, 6.047], [-24.06, 4.693, 6.047], [-6.862, 1.998, 6.046], [-19.228, 1.998, 6.046], [-9.131, 0.167, 6.309], [-21.497, 0.167, 6.309], [-9.425, 2.862, 6.309], [-21.792, 2.862, 6.309], [-6.919, 4.584, 7.04], [-19.285, 4.584, 7.04], [-11.635, 1.888, 7.042], [-24.001, 1.888, 7.042], [-7.651, 0.999, 7.525], [-20.017, 0.999, 7.525], [-10.904, 3.694, 7.527], [-23.271, 3.694, 7.527], [-4.608, 4.412, 7.855], [-16.975, 4.412, 7.855], [-1.578, 1.716, 7.853], [-13.944, 1.716, 7.853], [-5.47, 0.794, 8.401], [-17.837, 0.794, 8.401], [-0.717, 3.489, 8.399], [-13.083, 3.489, 8.399], [-3.106, 5.287, 8.916], [-15.473, 5.287, 8.916], [-3.081, 2.593, 8.913], [-15.448, 2.593, 8.913], [-0.725, 0.786, 9.392], [-13.091, 0.786, 9.392], [-5.461, 3.481, 9.393], [-17.828, 3.481, 9.393], [-1.575, 4.426, 9.948], [-13.942, 4.426, 9.948], [-4.608, 1.731, 9.948], [-16.975, 1.731, 9.948], [-10.706, 0.947, 10.506], [-23.14, 0.97, 10.298], [-7.841, 3.642, 10.51], [-20.138, 3.666, 10.3], [-11.63, 4.614, 11.06], [-24.015, 4.627, 10.895], [-6.916, 1.919, 11.065], [-19.263, 1.934, 10.898], [-9.209, 0.076, 11.544], [-21.626, 0.092, 11.329], [-9.336, 2.77, 11.548], [-21.652, 2.787, 11.331], [-6.912, 4.557, 12.054], [-19.285, 4.622, 11.855], [-11.636, 1.864, 12.049], [-23.99, 1.923, 11.858], [-7.709, 0.974, 12.642], [-20.163, 1.014, 12.426], [-10.84, 3.669, 12.639], [-23.116, 3.708, 12.426], [-4.76, 4.343, 12.704], [-17.178, 4.398, 12.676], [-1.364, 1.706, 12.673], [-13.792, 1.656, 12.702], [-5.464, 0.735, 13.326], [-17.94, 0.762, 13.304], [-0.606, 3.463, 13.294], [-13.084, 3.435, 13.326], [-3.17, 5.255, 13.762], [-15.744, 5.223, 14.027], [-2.8, 2.535, 14.018], [-15.38, 2.554, 13.761], [-0.562, 0.639, 14.104], [-13.13, 0.609, 14.24], [-5.415, 3.293, 14.243], [-17.986, 3.329, 14.099], [-1.62, 4.443, 14.683], [-14.122, 4.366, 14.787], [-4.415, 1.662, 14.781], [-16.926, 1.747, 14.686], [-16.773, 4.694, 17.254], [-16.733, 7.382, 17.198], [-19.206, 6.048, 17.24], [-21.62, 4.713, 17.257], [-19.209, 8.758, 17.241], [-21.676, 7.411, 17.249], [-24.069, 6.068, 17.248], [-26.594, 4.693, 17.194], [-24.088, 8.748, 17.241], [-26.508, 7.397, 17.264], [-29.157, 6.068, 17.161], [-31.568, 4.722, 17.24], [-29.059, 8.788, 17.259], [-31.6, 7.425, 17.235], [-34.019, 6.068, 17.228], [-36.442, 4.73, 17.238], [-34.016, 8.763, 17.231], [-36.452, 7.413, 17.241], [-14.154, 6.106, 17.257], [-14.238, 8.77, 17.165], [-15.065, 4.744, 19.385], [-15.076, 7.451, 19.356], [-17.546, 6.055, 19.404], [-20.017, 4.715, 19.403], [-17.536, 8.742, 19.388], [-20.025, 7.412, 19.395], [-22.496, 6.066, 19.397], [-24.97, 4.718, 19.397], [-22.492, 8.764, 19.4], [-24.953, 7.409, 19.412], [-27.443, 6.044, 19.357], [-29.898, 4.754, 19.381], [-27.43, 8.745, 19.396], [-29.913, 7.435, 19.392], [-32.388, 6.072, 19.397], [-34.855, 4.716, 19.394], [-32.389, 8.77, 19.397], [-34.863, 7.414, 19.393], [-37.318, 6.071, 19.41], [-37.347, 8.764, 19.391], [-13.451, 4.721, 21.545], [-13.451, 7.416, 21.545], [-15.925, 6.069, 21.545], [-18.398, 4.721, 21.545], [-15.925, 8.763, 21.545], [-18.398, 7.416, 21.545], [-20.871, 6.069, 21.545], [-23.345, 4.721, 21.545], [-20.871, 8.763, 21.545], [-23.345, 7.416, 21.545], [-25.818, 6.069, 21.545], [-28.291, 4.721, 21.545], [-25.818, 8.763, 21.545], [-28.291, 7.416, 21.545], [-30.764, 6.069, 21.545], [-33.238, 4.721, 21.545], [-30.764, 8.763, 21.545], [-33.238, 7.416, 21.545], [-35.711, 6.069, 21.545], [-35.711, 8.763, 21.545], [-16.749, 4.721, 23.758], [-16.749, 7.416, 23.758], [-19.222, 6.069, 23.758], [-21.696, 4.721, 23.758], [-19.222, 8.763, 23.758], [-21.696, 7.416, 23.758], [-24.169, 6.069, 23.758], [-26.642, 4.721, 23.758], [-24.169, 8.763, 23.758], [-26.642, 7.416, 23.758], [-29.116, 6.069, 23.758], [-31.589, 4.721, 23.758], [-29.116, 8.763, 23.758], [-31.589, 7.416, 23.758], [-34.062, 6.069, 23.758], [-36.536, 4.721, 23.758], [-34.062, 8.763, 23.758], [-36.536, 7.416, 23.758], [-14.276, 6.069, 23.758], [-14.276, 8.763, 23.758]]}, "structure_relaxed_by_DFT": {"cell_angstrom": [[0.0, 5.39, 0.0], [-24.733, 0.0, 0.0], [0.0, 0.0, 29.258]], "elements": ["Sb", "Sb", "Sb", "Sb", "O", "O", "O", "O", "O", "O", "O", "O", "O", "O", "O", "O", "Sb", "Sb", "Sb", "Sb", "Sb", "Sb", "Sb", "Sb", "O", "O", "O", "O", "O", "O", "O", "O", "O", "O", "O", "O", "Sb", "Sb", "Sb", "Sb", "Sb", "Sb", "Sb", "Sb", "O", "O", "O", "O", "O", "O", "O", "O", "O", "O", "O", "O", "Sb", "Sb", "Sb", "Sb", "Sb", "Sb", "Sb", "Sb", "O", "O", "O", "O", "O", "O", "O", "O", "O", "O", "O", "O", "Sb", "Sb", "Sb", "Sb", "Ir", "Ir", "Ir", "Ir", "Ir", "Ir", "Ir", "Ir", "Ir", "Ir", "Ir", "Ir", "Ir", "Ir", "Ir", "Ir", "Ir", "Ir", "Ir", "Ir", "Ir", "Ir", "Ir", "Ir", "Ir", "Ir", "Ir", "Ir", "Ir", "Ir", "Ir", "Ir", "Ir", "Ir", "Ir", "Ir", "Ir", "Ir", "Ir", "Ir", "Ir", "Ir", "Ir", "Ir", "Ir", "Ir", "Ir", "Ir", "Ir", "Ir", "Ir", "Ir", "Ir", "Ir", "Ir", "Ir", "Ir", "Ir", "Ir", "Ir", "Ir", "Ir", "Ir", "Ir", "Ir", "Ir", "Ir", "Ir", "Ir", "Ir", "Ir", "Ir", "Ir", "Ir", "Ir", "Ir", "Ir", "Ir", "Ir", "Ir"], "positions_angstrom": [[-10.75, 0.976, 5.501], [-23.117, 0.976, 5.501], [-7.805, 3.672, 5.5], [-20.172, 3.672, 5.5], [-11.694, 4.693, 6.047], [-24.06, 4.693, 6.047], [-6.862, 1.998, 6.046], [-19.228, 1.998, 6.046], [-9.131, 0.167, 6.309], [-21.497, 0.167, 6.309], [-9.425, 2.862, 6.309], [-21.792, 2.862, 6.309], [-6.919, 4.584, 7.04], [-19.285, 4.584, 7.04], [-11.635, 1.888, 7.042], [-24.001, 1.888, 7.042], [-7.651, 0.999, 7.525], [-20.017, 0.999, 7.525], [-10.904, 3.694, 7.527], [-23.271, 3.694, 7.527], [-4.608, 4.412, 7.855], [-16.975, 4.412, 7.855], [-1.578, 1.716, 7.853], [-13.944, 1.716, 7.853], [-5.47, 0.794, 8.401], [-17.837, 0.794, 8.401], [-0.717, 3.489, 8.399], [-13.083, 3.489, 8.399], [-3.106, 5.287, 8.916], [-15.473, 5.287, 8.916], [-3.081, 2.593, 8.913], [-15.448, 2.593, 8.913], [-0.725, 0.786, 9.392], [-13.091, 0.786, 9.392], [-5.461, 3.481, 9.393], [-17.828, 3.481, 9.393], [-1.575, 4.426, 9.948], [-13.942, 4.426, 9.948], [-4.608, 1.731, 9.948], [-16.975, 1.731, 9.948], [-10.714, 0.97, 10.512], [-23.126, 0.992, 10.371], [-7.841, 3.659, 10.511], [-20.158, 3.684, 10.373], [-11.634, 4.635, 11.058], [-24.014, 4.658, 10.964], [-6.922, 1.935, 11.058], [-19.271, 1.962, 10.968], [-9.214, 0.106, 11.541], [-21.613, 0.126, 11.396], [-9.344, 2.801, 11.54], [-21.675, 2.82, 11.395], [-6.917, 4.574, 12.049], [-19.283, 4.643, 11.908], [-11.642, 1.888, 12.047], [-24.004, 1.95, 11.906], [-7.709, 0.994, 12.632], [-20.144, 1.032, 12.505], [-10.846, 3.693, 12.632], [-23.14, 3.73, 12.501], [-4.778, 4.342, 12.702], [-17.181, 4.404, 12.69], [-1.371, 1.711, 12.681], [-13.784, 1.659, 12.698], [-5.457, 0.739, 13.334], [-17.927, 0.767, 13.338], [-0.628, 3.463, 13.334], [-13.105, 3.445, 13.334], [-3.167, 5.256, 13.718], [-15.738, 5.229, 14.029], [-2.822, 2.536, 14.01], [-15.4, 2.56, 13.708], [-0.58, 0.628, 14.088], [-13.133, 0.606, 14.224], [-5.423, 3.285, 14.229], [-17.98, 3.325, 14.095], [-1.657, 4.457, 14.682], [-14.123, 4.374, 14.797], [-4.424, 1.663, 14.789], [-16.901, 1.765, 14.685], [-16.759, 4.687, 17.217], [-16.72, 7.37, 17.162], [-19.203, 6.05, 17.21], [-21.63, 4.712, 17.214], [-19.207, 8.758, 17.21], [-21.652, 7.405, 17.216], [-24.083, 6.066, 17.208], [-26.571, 4.687, 17.159], [-24.066, 8.742, 17.212], [-26.52, 7.393, 17.218], [-29.102, 6.074, 17.135], [-31.57, 4.716, 17.213], [-29.086, 8.788, 17.207], [-31.589, 7.419, 17.208], [-34.021, 6.069, 17.212], [-36.426, 4.729, 17.209], [-33.991, 8.764, 17.212], [-36.451, 7.412, 17.21], [-14.155, 6.101, 17.205], [-14.202, 8.768, 17.135], [-15.073, 4.736, 19.341], [-15.067, 7.43, 19.323], [-17.543, 6.045, 19.361], [-20.014, 4.713, 19.361], [-17.521, 8.747, 19.352], [-20.015, 7.412, 19.361], [-22.501, 6.059, 19.358], [-24.963, 4.715, 19.356], [-22.497, 8.756, 19.362], [-24.98, 7.409, 19.361], [-27.429, 6.052, 19.33], [-29.89, 4.741, 19.345], [-27.455, 8.743, 19.35], [-29.911, 7.43, 19.35], [-32.377, 6.064, 19.363], [-34.865, 4.719, 19.364], [-32.378, 8.762, 19.362], [-34.865, 7.417, 19.36], [-37.336, 6.061, 19.365], [-37.338, 8.76, 19.351], [-13.456, 4.716, 21.5], [-13.456, 7.411, 21.5], [-15.929, 6.064, 21.5], [-18.402, 4.716, 21.5], [-15.929, 8.758, 21.5], [-18.402, 7.411, 21.5], [-20.876, 6.064, 21.5], [-23.349, 4.716, 21.5], [-20.876, 8.758, 21.5], [-23.349, 7.411, 21.5], [-25.822, 6.064, 21.5], [-28.296, 4.716, 21.5], [-25.822, 8.758, 21.5], [-28.296, 7.411, 21.5], [-30.769, 6.064, 21.5], [-33.242, 4.716, 21.5], [-30.769, 8.758, 21.5], [-33.242, 7.411, 21.5], [-35.716, 6.064, 21.5], [-35.716, 8.758, 21.5], [-16.754, 4.716, 23.713], [-16.754, 7.411, 23.713], [-19.227, 6.064, 23.713], [-21.7, 4.716, 23.713], [-19.227, 8.758, 23.713], [-21.7, 7.411, 23.713], [-24.174, 6.064, 23.713], [-26.647, 4.716, 23.713], [-24.174, 8.758, 23.713], [-26.647, 7.411, 23.713], [-29.12, 6.064, 23.713], [-31.594, 4.716, 23.713], [-29.12, 8.758, 23.713], [-31.594, 7.411, 23.713], [-34.067, 6.064, 23.713], [-36.54, 4.716, 23.713], [-34.067, 8.758, 23.713], [-36.54, 7.411, 23.713], [-14.28, 6.064, 23.713], [-14.28, 8.758, 23.713]]}, "notes_on_the_results": {"warnings": ["The ceramic itself would cleave for less than the work of adhesion, at 0.54 J/m²."]}, "run_times": ["search of a film's placings with PET-MAD (160 atoms): 147 s on 16 vCPUs (AMD EPYC).", "r²SCAN+rVV10 relaxation of a slab, 5 runs (80 to 160 atoms): 46 to 479 s each on 16 vCPUs (AMD EPYC, Intel Xeon).", "r²SCAN+rVV10 levels of a slab (160 atoms): 151 s on 16 vCPUs (AMD EPYC)."]}